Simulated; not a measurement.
{"formula": "ZrAu2Zn8", "space_group": "Immm", "property": "optical response and colour of a metal", "method": {"name": "r²SCAN", "program": "dft", "known_error": "In our tests on 21 metals, its reflectance near 633 nm missed the measured one by 4 percentage points in the median, but by 19 to 28 in copper, TiN and AuAl₂, and in an earlier test by 38 in VN."}, "notes": ["The spectrum is that of independent particles, without local fields or spin–orbit coupling. The free electrons' damping isn't calculated, but taken as 0.1 eV. The transitions between bands are smeared by 0.1 eV, and their lifetimes, which would smooth peaks and dips, are left out.", "A reflectance is a flat surface's at normal incidence, and the colour is that of its mirror reflection in daylight. They and ε are means over polarisations. The film is free-standing and has that mean ε, and the sunlight is AM1.5G. The sphere is far smaller than the wavelength, and a value for a range is a mean over photon energy.", "The lowest plasmon is taken as the first energy at which ε₁ rises through zero with an ε₂ under 2, or under 5 if that zero is sharp. The strongest peak of energy loss can lie far higher. Over 8 eV ε₁ often grazes zero, so the plasmon can be many eV wide, and another zero could have counted. Its energy hasn't been tested against measurement."], "values": {"unscreened_plasma_energy_of_free_electrons_eV": 4.03, "least_unscreened_plasma_energy_over_polarisations_eV": 3.01, "polarisation_of_plasmon_and_onset": "along a", "lowest_plasmon_eV": 12.45, "interband_onset_eV": null, "reflectance_percent": {"450 nm": 62, "550 nm": 62, "633 nm": 61, "650 nm": 61}, "permittivity_at_633_nm": {"ε1": -2.4, "ε2": 29}, "interband_ε2": {"0.5 eV": 51, "0.75 eV": 44, "1 eV": 47, "1.25 eV": 44, "1.5 eV": 39, "2 eV": 28, "3 eV": 18, "5 eV": 4.8}, "plasmonic_quality_−ε1/ε2_at_633_nm": 0.08, "colour_CIELAB": {"L*": 83, "a*": -1, "b*": 0, "C*": 1}, "sunlight_absorbed_by_an_opaque_piece_percent": 36, "daylight_through_a_10_nm_film_percent": 15, "width_of_hyperbolic_range_eV": 0.0, "absorption_of_a_small_sphere_in_water_um2_per_um3": {"400 to 700 nm": 11, "700 to 1350 nm": 3.5}, "mean_interband_ε2_from_800_to_2500_nm": 45}, "structure": {"cell": {"a": 4.439, "b": 7.305, "c": 10.93}, "sites": [["Zr", "2a", 0, 0, 0], ["Au", "4h", 0, 0.2136, 0.5], ["Zn", "4i", 0, 0, 0.2824], ["Zn", "4j", 0.5, 0, 0.1624], ["Zn", "8l", 0, 0.3232, 0.1331]], "relaxed_in": "r²SCAN", "starting_structure": "a calculated one from the Alexandria database"}, "ground_state": {"method": "r²SCAN", "program": "dft", "energy_above_hull_meV_per_atom": 75, "magnetic_order": "none"}, "notes_on_the_results": {"notes": ["The free electrons' plasma energy is 4.03 eV (5.3 along a, 3.0 along b and 3.4 along c). The plasmon is given for light polarised along a, where the crystal conducts best. With the transitions between bands, the lowest plasmon lies at 12.45 eV, where that polarisation's ε₁ rises through zero and ε₂, with the free electrons' part, is 1.0.", "For light polarised along a, the ε₂ of the transitions between bands is already over 1 at 0.3 eV, the lowest energy that is looked at, so no onset is given. A clear window, in which it stays under 1 just above the plasmon, is looked for only where the plasmon lies under 5 eV.", "At 633 nm, by axis, ε is −5.0 + 27i along a, 1.9 + 28i along b and −4.2 + 32i along c. Depending on the polarisation, it reflects 62% along a, 58% along b and 63% along c, a contrast of 6 points by the unrounded values.", "The absorption of a small sphere of it in water has no strong, clear peak between 0.5 and 5 eV, but rises to 94 μm² per μm³ by 5 eV. The sphere's plasmon needs ε₁ near −3.5 and a small ε₂.", "From 0.46 eV to 1.46 eV, ε₁ is negative for one polarisation and positive for another, and that is the widest of several such stretches. But to count as hyperbolic it has to be larger in size than ε₂ in both, and no such range is 0.05 eV wide. Within that stretch it comes nearest at 0.69 eV, where ε is −32 + 63i along a, 22 + 44i along b and 1.3 + 39i along c."]}, "run_times": {"this_property": ["r²SCAN single point with independent-particle optics (11 atoms, 320 k-points, 80-point k-mesh for the optics, 133 bands, k·p interpolation between the k-points): 89 s on 4 vCPUs (AMD EPYC)."]}}